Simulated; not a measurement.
{"formula": "NbMo", "space_group": "Cmmm", "property": "relaxed structure and formation energy", "method": {"name": "r²SCAN", "program": "dft", "known_error": "On alloys and other crystals with few anions or none in our tests, it missed measured formation enthalpies by 0.05 eV per atom and volumes by 1.5% on average. Its competing phases and elements may have used one too. Put on one zero, their energies agreed within 0.13 meV per atom in nine of ten, but about one magnetic run in fifty ended in another state."}, "notes": ["A learned potential took the relaxation's first steps, and DFT finished it. No distortion of lower symmetry was looked for, except any that an order of spins or orbitals brings, so the crystal may be unstable against one.", "The hull is built from a list of measured and predicted phases of these elements, in the same method. Most of those were relaxed by a learned potential and then loosely by DFT, which in a few left the potential's cell as it was.", "In our tests the cohesive energies of 22 transition metals missed by 0.4 eV per atom on average, and a compound carries its elements' errors in proportion.", "The states at the Fermi level are averaged over about 0.1 eV.", "The formation energy is relative to bcc Nb and bcc Mo.", "The relaxed crystal is itself among the listed phases, one from the Materials Project."], "caution": "Some of these results are doubtful; see the notes after them.", "values": {"formation_energy_eV_per_atom": -0.081, "energy_above_hull_meV_per_atom": 49, "cohesive_energy_eV_per_atom": 6.11, "band_gap_eV": 0.0, "states_at_fermi_level_per_eV_per_atom": 0.59, "unenhanced_sommerfeld_coefficient_mJ_per_K2_per_mol_of_atoms": 1.4, "density_g_per_cm3": 9.41, "volume_Å3_per_atom": 16.66, "magnetic_order": "none", "dimensions_of_bonding": 3, "is_polar": false, "nearest_neighbours_Å": {"Nb–Mo": 2.77}, "neighbours": {"Nb": "8 Mo (4 at 2.77 and 4 at 3.22 Å) and 6 Nb (4 at 2.80 and 2 at 3.22 Å)", "Mo": "8 Nb (4 at 2.77 and 4 at 3.22 Å) and 6 Mo (4 at 2.80 and 2 at 3.22 Å)"}, "lowest_mixture_of_other_formulas": [{"formula": "Nb4Mo5", "space_group": "P-3m1", "share_of_atoms": 0.5, "formation_energy_eV_per_atom": -0.133, "structure_is_by_analogy": true}, {"formula": "Nb5Mo4", "space_group": "P-3m1", "share_of_atoms": 0.5, "formation_energy_eV_per_atom": -0.125, "structure_is_by_analogy": true}], "energy_above_that_mixture_meV_per_atom": 47}, "measured": ["Measured on Nb0.5Mo0.5 (alloy, bcc, Im-3m): Sommerfeld coefficient 2.01 mJ/(K²·mol of atoms)."], "structure": {"cell": {"a": 3.22, "b": 4.593, "c": 4.505}, "sites": [["Nb", "2a", 0, 0, 0], ["Mo", "2c", 0.5, 0, 0.5]], "relaxed_in": "r²SCAN", "before_relaxation": {"source": "a calculated one from the Materials Project", "space_group": "Cmmm", "cell": {"a": 3.236, "b": 4.601, "c": 4.525}, "sites": [["Nb", "2a", 0, 0, 0], ["Mo", "2c", 0.5, 0, 0.5]]}}, "notes_on_the_results": {"notes": ["The crystal lies 49 meV per atom above another structure of this formula, one from OQMD in space group Pm-3m. That structure has a formation energy of −0.130 eV per atom and 16.7 Å³ per atom, and is listed with 2 atoms in its primitive cell. On its own mesh of k-points, that structure's gap is zero in r²SCAN.", "No lower state came from starting with parallel or opposed spins."]}, "run_times": {"relaxation_and_ground_state": ["The learned potential PET-MAD, first guess at the structure, which DFT may not use (2 atoms): 14 s on 4 vCPUs (AMD EPYC).", "r²SCAN single point, 13 runs: from 6 s (2 atoms, 256 k-points, spin-polarised) to 20 s (4 atoms, 1,024 k-points, spin-polarised, light settings) on 4 vCPUs (AMD EPYC), summing to 2.5 min.", "r²SCAN relaxation (2 atoms, 2,916 k-points, 6 steps): 17 s on 4 vCPUs (AMD EPYC).", "r²SCAN relaxation (2 atoms, 6,912 k-points, 6 steps): 11 s on 16 vCPUs (AMD EPYC).", "r²SCAN single point with band energies (2 atoms, 1,372 k-points, bands at 915 k-points): 12 s on 4 vCPUs (AMD EPYC).", "Together these used 16 vCPU-minutes."]}}